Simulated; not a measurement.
{"formula": "CuVO(SeO3)2", "space_group": "P2_1/c", "property": "electric field gradients and quadrupole couplings", "method": {"name": "r²SCAN+rVV10", "program": "dft", "known_error": "In our tests on 74 crystals, none a known magnet or with a U, 83 quadrupole couplings lay typically 10% from the measured ones, but small ones can be far off, and in four salts with nearly degenerate d orbitals Fe's Mössbauer splittings were mostly 1.6 to 3 times too large."}, "notes": ["The gradients are for atoms at rest. Vzz is the tensor's principal value of largest size. A coupling is the size of eQVzz/h, for the isotope's tabulated quadrupole moment Q (Stone, IAEA, INDC(NDS)-0833, 2021). A site's number counts its element's sites in the structure's order.", "The gradients are those of the magnetic state, whose order, uneven filling of the orbitals or slight distortion can give a site a gradient or an asymmetry that the structure's symmetry forbids. Where it makes a site's atoms differ, the largest is given. An NQR line leaves out the hyperfine field of that order, which would split it.", "The remaining notes are on the crystal's structure and ground state.", "r²SCAN binds monovalent Cu in oxides too weakly against divalent Cu and the metal, by about 0.1 eV for each Cu atom in our test against measurement. So it makes Cu₂O unstable against CuO and Cu, though the real one is stable.", "Without a U, the gap in r²SCAN+rVV10 of a compound with moments on an open d shell can be several times too narrow.", "r²SCAN+rVV10 can choose the wrong magnetic order, or give one to a crystal that really has none."], "caution": "Some of these results are doubtful; see the notes after them.", "values": {"sites": {"Cu": {"Vzz_1e21_V_per_m2": -13.5, "asymmetry": 0.19, "Vzz_axis": "at 85° to its shortest bond (to O)", "isotope": "63Cu", "quadrupole_coupling_size_MHz": 72.0, "highest_NQR_line_MHz": 36.2}, "V": {"Vzz_1e21_V_per_m2": 2.42, "asymmetry": 0.2, "isotope": "51V", "quadrupole_coupling_size_MHz": 3.04, "highest_NQR_line_MHz": 0.649}, "Se1": {"Vzz_1e21_V_per_m2": -35.1, "asymmetry": 0.15}, "Se2": {"Vzz_1e21_V_per_m2": -35.8, "asymmetry": 0.08}, "O1": {"Vzz_1e21_V_per_m2": 13.5, "asymmetry": 0.41, "isotope": "17O", "quadrupole_coupling_size_MHz": 8.33, "highest_NQR_line_MHz": 2.42}, "O2": {"Vzz_1e21_V_per_m2": 13.2, "asymmetry": 0.65, "isotope": "17O", "quadrupole_coupling_size_MHz": 8.18, "highest_NQR_line_MHz": 2.29}, "O3": {"Vzz_1e21_V_per_m2": 13.4, "asymmetry": 0.53, "isotope": "17O", "quadrupole_coupling_size_MHz": 8.29, "highest_NQR_line_MHz": 2.37}, "O4": {"Vzz_1e21_V_per_m2": 12.8, "asymmetry": 0.87, "isotope": "17O", "quadrupole_coupling_size_MHz": 7.93, "highest_NQR_line_MHz": 2.14}, "O5": {"Vzz_1e21_V_per_m2": 14.4, "asymmetry": 0.28, "isotope": "17O", "quadrupole_coupling_size_MHz": 8.94, "highest_NQR_line_MHz": 2.64}, "O6": {"Vzz_1e21_V_per_m2": 13.3, "asymmetry": 0.32, "isotope": "17O", "quadrupole_coupling_size_MHz": 8.26, "highest_NQR_line_MHz": 2.43}, "O7": {"Vzz_1e21_V_per_m2": -3.36, "asymmetry": 0.72, "isotope": "17O", "quadrupole_coupling_size_MHz": 2.08, "highest_NQR_line_MHz": 0.575}}}, "structure": {"cell": {"a": 7.865, "b": 8.826, "c": 8.415, "beta": 101.04}, "sites": [["Cu", "4e", 0.1323, 0.1231, 0.4836], ["V", "4e", 0.2005, 0.5068, 0.4454], ["Se", "4e", 0.1771, 0.673, 0.785], ["Se", "4e", 0.383, 0.2305, 0.2506], ["O", "4e", 0.0587, 0.595, 0.6103], ["O", "4e", 0.0822, 0.5923, 0.9325], ["O", "4e", 0.0839, 0.6534, 0.2748], ["O", "4e", 0.2286, 0.181, 0.0787], ["O", "4e", 0.2772, 0.1028, 0.7702], ["O", "4e", 0.3349, 0.1074, 0.3873], ["O", "4e", 0.365, 0.6109, 0.5179]], "relaxed_in": "r²SCAN+rVV10", "starting_structure": "a measured one from the Crystallography Open Database"}, "ground_state": {"method": "r²SCAN+rVV10", "program": "dft", "energy_above_hull_meV_per_atom": 15, "magnetic_order": "antiferromagnetic"}, "notes_on_the_results": {"notes": ["By Löwdin's projections, Cu's d orbitals hold 9.30 electrons, and dxy + dx²−y² − (dxz + dyz)/2 − dz² is −0.60, with z along the axis of Vzz. These counts move charge from anions to cations, so they compare only between sites with like neighbours, and to about 0.03 electron. A positive imbalance makes Vzz more positive, but uneven p orbitals, which aren't counted, often outweigh it.", "Where the asymmetry is near 1, Vzz's sign and axis say little."]}, "run_times": {"this_property": ["r²SCAN+rVV10 single point with electric field gradients (88 atoms, 36 k-points, spin-polarised): 5.6 min on 16 vCPUs (AMD EPYC).", "r²SCAN+rVV10 single point (88 atoms, 36 k-points, spin-polarised): 7.6 min on 16 vCPUs (AMD EPYC).", "Together these used 3.5 vCPU-hours."]}}